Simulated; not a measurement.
{"formula": "YbAg", "space_group": "Pnma", "property": "relaxed structure and formation energy", "method": {"name": "r²SCAN", "program": "dft", "known_error": "On alloys and other crystals with few anions or none in our tests, it missed measured formation enthalpies by 0.05 eV per atom and volumes by 1.5% on average. Its competing phases and elements may have used any of our builds. Put on one zero, their energies agreed within 0.13 meV per atom in nine of ten, but about one magnetic run in fifty ended in another state."}, "notes": ["A learned potential took the relaxation's first steps, and DFT finished it. No distortion of lower symmetry was looked for, except any that an order of spins or orbitals brings, so the crystal may be unstable against one.", "The hull is built from a list of measured and predicted phases of these elements, in the same method. Most of those were relaxed by a learned potential and then loosely by DFT, which in a few left the potential's cell as it was.", "In our tests the cohesive energies of 22 transition metals missed by 0.4 eV per atom on average, and a compound carries its elements' errors in proportion.", "The states at the Fermi level are averaged over about 0.1 eV.", "The formation energy is relative to fcc Yb and fcc Ag.", "The relaxed crystal is itself among the listed phases, one from the Materials Project.", "r²SCAN binds trivalent Yb too weakly, by about 0.6 eV for each Yb atom beyond its usual error, and divalent YbCl₂ by 0.4, in our tests against measurement. It also puts Yb's filled 4f levels too high, which narrows the gap of a compound of divalent Yb or closes it."], "values": {"formation_energy_eV_per_atom": -0.341, "energy_above_hull_meV_per_atom": 0, "cohesive_energy_eV_per_atom": 2.79, "band_gap_eV": 0.0, "states_at_fermi_level_per_eV_per_atom": 0.79, "unenhanced_sommerfeld_coefficient_mJ_per_K2_per_mol_of_atoms": 1.87, "density_g_per_cm3": 9.26, "volume_Å3_per_atom": 25.2, "magnetic_order": "none", "formation_energy_with_spin_orbit_eV_per_atom": -0.346, "band_gap_with_spin_orbit_eV": 0.0, "states_at_fermi_level_with_spin_orbit_per_eV_per_atom": null, "dimensions_of_bonding": 3, "is_polar": false, "nearest_neighbours_Å": {"Ag–Ag": 2.88, "Yb–Ag": 3.11}, "neighbours": {"Yb": "7 Ag (3 at 3.11, 3 at 3.12 and 1 at 3.13 Å) and 8 Yb (6 at 3.88 and 2 at 3.94 Å)", "Ag": "2 Ag at 2.88 Å and 7 Yb (3 at 3.11, 3 at 3.12 and 1 at 3.13 Å)"}, "lowest_mixture_of_other_formulas": [{"formula": "Yb5Ag4", "space_group": "Pnma", "share_of_atoms": 0.75, "formation_energy_eV_per_atom": -0.315, "structure_is_by_analogy": true}, {"formula": "YbAg2", "space_group": "Imma", "share_of_atoms": 0.25, "formation_energy_eV_per_atom": -0.304, "structure_is_from": "the Materials Project"}], "energy_above_that_mixture_meV_per_atom": -29}, "measured": ["Measured: density 8.75 g/cm³ (low-temperature form, FeB type, X-ray density, X-ray diffraction).", "Measured: volume 26.72 Å³/atom (diffraction)."], "structure": {"cell": {"a": 7.412, "b": 4.622, "c": 5.884}, "sites": [["Yb", "4c", 0.1796, 0.25, 0.137], ["Ag", "4c", 0.038, 0.25, 0.6379]], "relaxed_in": "r²SCAN", "before_relaxation": {"source": "a calculated one from the Materials Project", "space_group": "Pnma", "cell": {"a": 7.506, "b": 4.667, "c": 5.966}, "sites": [["Yb", "4c", 0.1812, 0.25, 0.1378], ["Ag", "4c", 0.0378, 0.25, 0.6397]]}}, "notes_on_the_results": {"notes": ["The values with spin–orbit coupling rest on a further run, with no atom moved. All the others leave it out. The states vary steeply with energy near the Fermi level, so their average can be far from the density at that level itself.", "Another structure of this formula, a measured one (COD 2310067) in space group Pm-3m, lies 1 meV per atom below the crystal, which counts as a tie, and its volume is about 6% smaller.", "No lower state came from starting with parallel or opposed spins."]}, "run_times": {"relaxation_and_ground_state": ["r²SCAN single point, 10 runs (8 atoms): from 12 s (160 k-points, spin-polarised, light settings) to 27 s (480 k-points) on 4 vCPUs (AMD EPYC), summing to 3.1 min.", "r²SCAN single point, 2 runs (16 atoms, 105 k-points, spin-polarised, light settings): 18 to 20 s each on 16 vCPUs (AMD EPYC).", "r²SCAN relaxation, 2 runs (8 atoms): 10 s (200 k-points, 4 steps) and 11 s (168 k-points, 6 steps) on 16 vCPUs (AMD EPYC).", "r²SCAN single point with band energies (8 atoms, 240 k-points, bands at 180 k-points): 15 s on 16 vCPUs (AMD EPYC).", "r²SCAN single point with density of states (8 atoms, 108 k-points, 864-point k-mesh for the density of states): 16 s on 16 vCPUs (AMD EPYC).", "r²SCAN+SOC single point with density of states (8 atoms, 108 k-points, 864-point k-mesh for the density of states): 31 s on 16 vCPUs (AMD EPYC).", "Together these used 45 vCPU-minutes."]}}